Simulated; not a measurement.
{"formula": "Ni2AsS2", "space_group": "P6_3/mmc", "property": "optical response and colour of a metal", "method": {"name": "r²SCAN+rVV10", "program": "dft", "known_error": "In our tests on 21 metals, its reflectance near 633 nm missed the measured one by 4 percentage points in the median, but by 19 to 28 in copper, TiN and AuAl₂, and in an earlier test by 38 in VN."}, "notes": ["The spectrum is that of independent particles, without local fields or spin–orbit coupling. The free electrons' damping isn't calculated, but taken as 0.1 eV. The transitions between bands are smeared by 0.1 eV, and their lifetimes, which would smooth peaks and dips, are left out.", "A reflectance is a flat surface's at normal incidence, and the colour is that of its mirror reflection in daylight. They and ε are means over polarisations. The film is free-standing and has that mean ε, and the sunlight is AM1.5G. The sphere is far smaller than the wavelength, and a value for a range is a mean over photon energy. The dip is the lowest clear local minimum from 390 to 750 nm, and its place is only rough.", "Local fields would change ε most for light polarised perpendicular to its layers.", "The lowest plasmon is taken as the first energy at which ε₁ rises through zero with an ε₂ under 2, or under 5 if that zero is sharp. The strongest peak of energy loss can lie far higher."], "values": {"unscreened_plasma_energy_of_free_electrons_eV": 3.28, "least_unscreened_plasma_energy_over_polarisations_eV": 2.64, "polarisation_of_plasmon_and_onset": "across c", "lowest_plasmon_eV": 4.92, "interband_onset_eV": null, "width_of_clear_window_above_plasmon_eV": 0.0, "reflectance_percent": {"450 nm": 60, "550 nm": 49, "633 nm": 52, "650 nm": 53}, "permittivity_at_633_nm": {"ε1": 1.9, "ε2": 19}, "dip_in_reflectance": {"wavelength_nm": 570, "reflectance_percent": 48}, "interband_ε2": {"0.5 eV": 40, "0.75 eV": 38, "1 eV": 24, "1.25 eV": 35, "1.5 eV": 23, "2 eV": 18, "3 eV": 14, "5 eV": 4.9}, "colour_CIELAB": {"L*": 76, "a*": 3, "b*": -8, "C*": 9}, "sunlight_absorbed_by_an_opaque_piece_percent": 44, "daylight_through_a_10_nm_film_percent": 22, "width_of_hyperbolic_range_eV": 0.0, "absorption_of_a_small_sphere_in_water_um2_per_um3": {"400 to 700 nm": 13, "700 to 1350 nm": 5.2}, "mean_interband_ε2_from_800_to_2500_nm": 32}, "structure": {"cell": {"a": 3.5, "c": 14.255}, "sites": [["Ni", "4e", 0, 0, 0.1593], ["As", "2c", "1/3", "2/3", 0.25], ["S", "4f", "1/3", "2/3", 0.5895]], "relaxed_in": "r²SCAN+rVV10", "starting_structure": "a calculated one from the Alexandria database"}, "ground_state": {"method": "r²SCAN+rVV10", "program": "dft", "energy_above_hull_meV_per_atom": 108, "magnetic_order": "none"}, "notes_on_the_results": {"notes": ["The free electrons' plasma energy is 3.28 eV (3.6 across c and 2.6 along c). The plasmon is given for light polarised across c, where the crystal conducts best. That polarisation's ε₁ first rises through zero at 0.93 eV, but with an ε₂ of 24 that is too damped to count as a plasmon. The lowest zero that is sharp, or has little loss, is the plasmon at 4.92 eV. By axis, the lowest plasmons are: 4.92 eV (a zero at 0.93 eV is too damped) across c and none under 8 eV (a zero at 0.47 eV is too damped) along c.", "Up to 8 eV, the mean ε₂ of the transitions between bands has local peaks of 39 at 1.2 eV, 10 at 3.9 eV and 7.5 at 5.4 eV. For light polarised across c, the ε₂ of the transitions between bands is already over 1 at 0.3 eV, the lowest energy that is looked at, so no onset is given. It is over 1 at the plasmon, so no clear window, in which it would stay under 1, opens there.", "At 633 nm, by axis, ε is 3.3 + 22i across c and −0.97 + 15i along c. Depending on the polarisation, it reflects 53% across c and 50% along c, a contrast of 2 points by the unrounded values.", "Between 0.5 and 5 eV, a small sphere of it in water absorbs with its most prominent peak at 4.52 eV, where its cross-section for each volume is 82 μm² per μm³ and ε is −1.8 + 5.0i. The sphere's plasmon needs ε₁ near −3.5 and a small ε₂.", "From 5.25 eV to 5.90 eV, ε₁ is negative for one polarisation and positive for another, and that is the widest of several such stretches. But to count as hyperbolic it has to be larger in size than ε₂ in both, and no such range is 0.05 eV wide. Within that stretch it comes nearest at 5.40 eV, where ε is 1.3 + 6.1i across c and −2.5 + 10i along c."]}, "run_times": {"this_property": ["r²SCAN+rVV10 single point with independent-particle optics (10 atoms, 441 k-points, 131 bands, k·p interpolation between the k-points): 63 s on 4 vCPUs (AMD EPYC)."]}}